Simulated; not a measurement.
{"series": "Responses to fields and strains: ZrO2 with 2 X on cation sites, 1 Ge on cation sites and 1 anion vacancy, in a cell of 32 formula units, stress-free", "what_changes": "the element X", "about": "These values are gathered from the members' own records, and the series may have further members that aren't given here. A pair of members is compared in the methods that have both. The methods disagree on it if two put it in opposite orders, each by more than any stated margin, and it's otherwise too close to tell if one is within that margin. Signs are counted likewise. A percentage is null where the mean size is within the margin. Agreement between methods doesn't show that they're right.", "quantities": [{"quantity": "the polar phase's mean static permittivity", "methods_and_checks": ["DFT, for one domain at 0 K, from structures that the learned potential PET-MAD proposed. Each functional has its own relaxations. Against measurements, the static permittivity of stress-free cells in r²SCAN+rVV10 had errors of −31 to +145% (8 values) in HfO2 and its alloys and −11 to +27% (6 values) in ZrO2 and its alloys."], "members": [{"member": "Al", "note": "In every method the polar cell lies 25 to 31% of the way from the pure phase to the tetragonal phase, so its piezoelectric constants can be far from an undistorted one's.", "r²SCAN+rVV10": 31.0, "r²SCAN": 31.0, "PBEsol": 33.4, "LDA": 32.1, "HSE06": 29.6}, {"member": "Y", "r²SCAN+rVV10": 26.6, "r²SCAN": 27.2, "PBEsol": 28.2, "LDA": 27.3, "HSE06": 26.0}, {"member": "La", "note": "In HSE06 the polar cell lies 26% of the way from the pure phase to the tetragonal phase, so its piezoelectric constants can be far from an undistorted one's.", "r²SCAN+rVV10": 28.4, "r²SCAN": 29.3, "PBEsol": 29.9, "LDA": 29.8, "HSE06": 28.5}, {"member": "Gd", "r²SCAN+rVV10": 27.3, "r²SCAN": 28.0, "PBEsol": 28.8, "LDA": 28.0, "HSE06": 26.9}], "agreement": {"margin": 0.3, "all methods": {"on_each_member's_sign": {"agree": 4, "disagree": 0}, "on_each_pair's_order": {"agree": 6, "disagree": 0}}, "r²SCAN against r²SCAN+rVV10": {"on_each_member's_sign": {"agree": 4, "disagree": 0}, "on_each_pair's_order": {"agree": 6, "disagree": 0}, "mean_difference": 0.55, "mean_absolute_difference_as_percent_of_the_mean_size": 1.9, "mean_absolute_difference_in_changes_between_members_as_percent_of_their_mean_size": 19.6}, "PBEsol against r²SCAN+rVV10": {"on_each_member's_sign": {"agree": 4, "disagree": 0}, "on_each_pair's_order": {"agree": 6, "disagree": 0}, "mean_difference": 1.75, "mean_absolute_difference_as_percent_of_the_mean_size": 6.2, "mean_absolute_difference_in_changes_between_members_as_percent_of_their_mean_size": 19.6}, "LDA against r²SCAN+rVV10": {"on_each_member's_sign": {"agree": 4, "disagree": 0}, "on_each_pair's_order": {"agree": 6, "disagree": 0}, "mean_difference": 0.975, "mean_absolute_difference_as_percent_of_the_mean_size": 3.4, "mean_absolute_difference_in_changes_between_members_as_percent_of_their_mean_size": 17.5}, "HSE06 against r²SCAN+rVV10": {"on_each_member's_sign": {"agree": 4, "disagree": 0}, "on_each_pair's_order": {"agree": 6, "disagree": 0}, "mean_difference": -0.575, "mean_absolute_difference_as_percent_of_the_mean_size": 2.2, "mean_absolute_difference_in_changes_between_members_as_percent_of_their_mean_size": 32.9}}}, {"quantity": "the polar phase's e33, in C/m²", "methods_and_checks": ["DFT, for one domain at 0 K, from structures that the learned potential PET-MAD proposed. Each functional has its own relaxations. Signs are for an axis along the polarisation, as counted from the fluorite structure. This quantity wasn't checked against measurements in HfO2 or ZrO2."], "members": [{"member": "Al", "note": "In every method the polar cell lies 25 to 31% of the way from the pure phase to the tetragonal phase, so its piezoelectric constants can be far from an undistorted one's.", "r²SCAN+rVV10": -1.47, "r²SCAN": -1.22, "PBEsol": -1.61, "LDA": -1.65, "HSE06": -1.22}, {"member": "Y", "r²SCAN+rVV10": -1.17, "r²SCAN": -0.89, "PBEsol": -1.2, "LDA": -1.63, "HSE06": -0.74}, {"member": "La", "note": "In HSE06 the polar cell lies 26% of the way from the pure phase to the tetragonal phase, so its piezoelectric constants can be far from an undistorted one's.", "r²SCAN+rVV10": -1.12, "r²SCAN": -0.98, "PBEsol": -1.06, "LDA": -1.27, "HSE06": -1.06}, {"member": "Gd", "r²SCAN+rVV10": -1.19, "r²SCAN": -0.91, "PBEsol": -1.16, "LDA": -1.7, "HSE06": -0.76}], "agreement": {"margin": 0.015, "all methods": {"on_each_member's_sign": {"agree": 4, "disagree": 0}, "on_each_pair's_order": {"agree": 2, "disagree": 4}}, "r²SCAN against r²SCAN+rVV10": {"on_each_member's_sign": {"agree": 4, "disagree": 0}, "on_each_pair's_order": {"agree": 4, "disagree": 2}, "mean_difference": 0.237, "mean_absolute_difference_as_percent_of_the_mean_size": 19.2, "mean_absolute_difference_in_changes_between_members_as_percent_of_their_mean_size": 42.1}, "PBEsol against r²SCAN+rVV10": {"on_each_member's_sign": {"agree": 4, "disagree": 0}, "on_each_pair's_order": {"agree": 5, "disagree": 1}, "mean_difference": -0.02, "mean_absolute_difference_as_percent_of_the_mean_size": 5.3, "mean_absolute_difference_in_changes_between_members_as_percent_of_their_mean_size": 61.7}, "LDA against r²SCAN+rVV10": {"on_each_member's_sign": {"agree": 4, "disagree": 0}, "on_each_pair's_order": {"agree": 5, "disagree": 1}, "mean_difference": -0.325, "mean_absolute_difference_as_percent_of_the_mean_size": 26.3, "mean_absolute_difference_in_changes_between_members_as_percent_of_their_mean_size": 127.1}, "HSE06 against r²SCAN+rVV10": {"on_each_member's_sign": {"agree": 4, "disagree": 0}, "on_each_pair's_order": {"agree": 4, "disagree": 2}, "mean_difference": 0.292, "mean_absolute_difference_as_percent_of_the_mean_size": 23.6, "mean_absolute_difference_in_changes_between_members_as_percent_of_their_mean_size": 120.6}}}, {"quantity": "the polar phase's d33 with its plane clamped, in pm/V", "methods_and_checks": ["DFT, for one domain at 0 K, from structures that the learned potential PET-MAD proposed. Each functional has its own relaxations. Signs are for an axis along the polarisation, as counted from the fluorite structure. This quantity wasn't checked against measurements in HfO2 or ZrO2."], "members": [{"member": "Al", "note": "In every method the polar cell lies 25 to 31% of the way from the pure phase to the tetragonal phase, so its piezoelectric constants can be far from an undistorted one's.", "r²SCAN+rVV10": -4.05, "r²SCAN": -3.08, "PBEsol": -5.99, "LDA": -5.33, "HSE06": -2.99}, {"member": "Y", "r²SCAN+rVV10": -3.06, "r²SCAN": -2.29, "PBEsol": -3.37, "LDA": -4.61, "HSE06": -1.83}, {"member": "La", "note": "In HSE06 the polar cell lies 26% of the way from the pure phase to the tetragonal phase, so its piezoelectric constants can be far from an undistorted one's. The polar phase's softest strain has a modulus of 53 GPa in r²SCAN+rVV10, 45 GPa in r²SCAN, 47 GPa in PBEsol, 52 GPa in LDA and 29 GPa in HSE06, so the constants d that involve it are uncertain.", "r²SCAN+rVV10": -3.01, "r²SCAN": -2.73, "PBEsol": -3.02, "LDA": -3.45, "HSE06": -3.31}, {"member": "Gd", "r²SCAN+rVV10": -3.08, "r²SCAN": -2.3, "PBEsol": -3.17, "LDA": -4.75, "HSE06": -1.84}], "agreement": {"margin": 0.05, "all methods": {"on_each_member's_sign": {"agree": 4, "disagree": 0}, "on_each_pair's_order": {"agree": 2, "disagree": 4}}, "r²SCAN against r²SCAN+rVV10": {"on_each_member's_sign": {"agree": 4, "disagree": 0}, "on_each_pair's_order": {"agree": 3, "disagree": 1, "too_close_to_tell": 2}, "mean_difference": 0.7, "mean_absolute_difference_as_percent_of_the_mean_size": 21.2, "mean_absolute_difference_in_changes_between_members_as_percent_of_their_mean_size": 66.2}, "PBEsol against r²SCAN+rVV10": {"on_each_member's_sign": {"agree": 4, "disagree": 0}, "on_each_pair's_order": {"agree": 4, "disagree": 0, "too_close_to_tell": 2}, "mean_difference": -0.588, "mean_absolute_difference_as_percent_of_the_mean_size": 17.8, "mean_absolute_difference_in_changes_between_members_as_percent_of_their_mean_size": 191.4}, "LDA against r²SCAN+rVV10": {"on_each_member's_sign": {"agree": 4, "disagree": 0}, "on_each_pair's_order": {"agree": 4, "disagree": 0, "too_close_to_tell": 2}, "mean_difference": -1.24, "mean_absolute_difference_as_percent_of_the_mean_size": 37.4, "mean_absolute_difference_in_changes_between_members_as_percent_of_their_mean_size": 126.1}, "HSE06 against r²SCAN+rVV10": {"on_each_member's_sign": {"agree": 4, "disagree": 0}, "on_each_pair's_order": {"agree": 2, "disagree": 2, "too_close_to_tell": 2}, "mean_difference": 0.807, "mean_absolute_difference_as_percent_of_the_mean_size": 29.0, "mean_absolute_difference_in_changes_between_members_as_percent_of_their_mean_size": 152.5}}}, {"quantity": "the tetragonal phase's mean static permittivity", "methods_and_checks": ["DFT, for one domain at 0 K, from structures that the learned potential PET-MAD proposed. Each functional has its own relaxations. Against measurements, the static permittivity of stress-free cells in r²SCAN+rVV10 had errors of −31 to +145% (8 values) in HfO2 and its alloys and −11 to +27% (6 values) in ZrO2 and its alloys."], "members": [{"member": "Al", "note": "In r²SCAN+rVV10, r²SCAN, PBEsol and HSE06 the tetragonal cell has distorted with the cell's own period, and only 59 to 63% of the Hf and Zr that could have eight bonds keep them. That can halve its permittivity. The other methods are in a less distorted form.", "r²SCAN+rVV10": 34.0, "r²SCAN": 34.4, "PBEsol": 40.1, "LDA": 34.6, "HSE06": 33.7}, {"member": "Y", "r²SCAN+rVV10": 34.2, "r²SCAN": 36.9, "PBEsol": 36.5, "LDA": 32.4, "HSE06": 35.5}, {"member": "La", "note": "In r²SCAN and HSE06 the tetragonal cell has distorted with the cell's own period, and only 79% of the Hf and Zr that could have eight bonds keep them. That can halve its permittivity.", "r²SCAN+rVV10": 36.7, "r²SCAN": 38.8, "PBEsol": 39.0, "LDA": 35.0, "HSE06": 37.1}, {"member": "Gd", "r²SCAN+rVV10": 34.6, "r²SCAN": 37.4, "PBEsol": 37.0, "LDA": 32.9, "HSE06": 36.0}], "agreement": {"margin": 0.4, "all methods": {"on_each_member's_sign": {"agree": 4, "disagree": 0}, "on_each_pair's_order": {"agree": 2, "disagree": 3, "too_close_to_tell": 1}}, "r²SCAN against r²SCAN+rVV10": {"on_each_member's_sign": {"agree": 4, "disagree": 0}, "on_each_pair's_order": {"agree": 4, "disagree": 0, "too_close_to_tell": 2}, "mean_difference": 2.0, "mean_absolute_difference_as_percent_of_the_mean_size": 5.7, "mean_absolute_difference_in_changes_between_members_as_percent_of_their_mean_size": 91.8}, "PBEsol against r²SCAN+rVV10": {"on_each_member's_sign": {"agree": 4, "disagree": 0}, "on_each_pair's_order": {"agree": 2, "disagree": 2, "too_close_to_tell": 2}, "mean_difference": 3.27, "mean_absolute_difference_as_percent_of_the_mean_size": 9.4, "mean_absolute_difference_in_changes_between_members_as_percent_of_their_mean_size": 135.3}, "LDA against r²SCAN+rVV10": {"on_each_member's_sign": {"agree": 4, "disagree": 0}, "on_each_pair's_order": {"agree": 2, "disagree": 1, "too_close_to_tell": 3}, "mean_difference": -1.15, "mean_absolute_difference_as_percent_of_the_mean_size": 4.2, "mean_absolute_difference_in_changes_between_members_as_percent_of_their_mean_size": 84.7}, "HSE06 against r²SCAN+rVV10": {"on_each_member's_sign": {"agree": 4, "disagree": 0}, "on_each_pair's_order": {"agree": 4, "disagree": 0, "too_close_to_tell": 2}, "mean_difference": 0.7, "mean_absolute_difference_as_percent_of_the_mean_size": 2.4, "mean_absolute_difference_in_changes_between_members_as_percent_of_their_mean_size": 70.6}}}, {"quantity": "the monoclinic phase's mean static permittivity", "methods_and_checks": ["DFT, for one domain at 0 K, from structures that the learned potential PET-MAD proposed. Each functional has its own relaxations. Against measurements, the static permittivity of stress-free cells in r²SCAN+rVV10 had errors of −31 to +145% (8 values) in HfO2 and its alloys and −11 to +27% (6 values) in ZrO2 and its alloys."], "members": [{"member": "Al", "r²SCAN+rVV10": 19.4, "r²SCAN": 19.9, "PBEsol": 20.2, "LDA": 19.0, "HSE06": 19.2}, {"member": "Y", "r²SCAN+rVV10": 19.3, "r²SCAN": 19.7, "PBEsol": 20.1, "LDA": 19.0, "HSE06": 19.1}, {"member": "La", "r²SCAN+rVV10": 20.6, "r²SCAN": 21.8, "PBEsol": 21.4, "LDA": 20.0, "HSE06": 20.8}, {"member": "Gd", "r²SCAN+rVV10": 19.5, "r²SCAN": 20.0, "PBEsol": 20.4, "LDA": 19.2, "HSE06": 19.4}], "agreement": {"margin": 0.2, "all methods": {"on_each_member's_sign": {"agree": 4, "disagree": 0}, "on_each_pair's_order": {"agree": 3, "disagree": 0, "too_close_to_tell": 3}}, "r²SCAN against r²SCAN+rVV10": {"on_each_member's_sign": {"agree": 4, "disagree": 0}, "on_each_pair's_order": {"agree": 3, "disagree": 0, "too_close_to_tell": 3}, "mean_difference": 0.65, "mean_absolute_difference_as_percent_of_the_mean_size": 3.3, "mean_absolute_difference_in_changes_between_members_as_percent_of_their_mean_size": 60.0}, "PBEsol against r²SCAN+rVV10": {"on_each_member's_sign": {"agree": 4, "disagree": 0}, "on_each_pair's_order": {"agree": 3, "disagree": 0, "too_close_to_tell": 3}, "mean_difference": 0.825, "mean_absolute_difference_as_percent_of_the_mean_size": 4.2, "mean_absolute_difference_in_changes_between_members_as_percent_of_their_mean_size": 7.5}, "LDA against r²SCAN+rVV10": {"on_each_member's_sign": {"agree": 4, "disagree": 0}, "on_each_pair's_order": {"agree": 3, "disagree": 0, "too_close_to_tell": 3}, "mean_difference": -0.4, "mean_absolute_difference_as_percent_of_the_mean_size": 2.0, "mean_absolute_difference_in_changes_between_members_as_percent_of_their_mean_size": 25.0}, "HSE06 against r²SCAN+rVV10": {"on_each_member's_sign": {"agree": 4, "disagree": 0}, "on_each_pair's_order": {"agree": 3, "disagree": 0, "too_close_to_tell": 3}, "mean_difference": -0.075, "mean_absolute_difference_as_percent_of_the_mean_size": 0.9, "mean_absolute_difference_in_changes_between_members_as_percent_of_their_mean_size": 32.5}}}]}